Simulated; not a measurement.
{"property": "how strain changes a hop's barrier", "host": "zinc-blende BAs", "formula": "BAs", "defect": "an interstitial Cr", "symbol": "Cr_i", "method": "Plane-wave PAW DFT, in a supercell of 256 sites with one k-point away from Γ, Gaussian smearing of 0.01 eV and no symmetry, at 0 K and without vibrations, dispersion or spin–orbit coupling. The starts are the lowest form and the highest saddle of the lowest path for long-range travel that a search with elastic bands had found in r²SCAN, without strain and with an older build. r²SCAN relaxed the atoms to 0.005 eV/Å without strain, and to 0.01 at each strain of the series. The saddle, to twice those forces, came from a minimum-mode search that tested its curvature and order once but not its ends, and was mostly followed by relaxations across that mode and our own Newton steps along it. HSE06 and PBEsol each moved the atoms again, without strain. Each method has its own lattice and elastic constants, and its cutoff's middle is 570 eV in r²SCAN, 390 eV in HSE06 and 390 eV in PBEsol. Each relaxed cell was searched for lower electronic states, with an open shell's net spin held. A strained one starts from the unstrained structure and magnetic order, so another form may come lower under strain. Dipoles come from the stress less the perfect supercell's, averaged over the defect's own symmetry.", "known_error": "This kind missed its check against measurements. The main methods missed five measured migration volumes, all small, by 93% of their mean size on average. Only one was in a host with a gap, germanium, where r²SCAN has the right sign but over twice the size. No saddle's anisotropy was checked. A migration volume can depend on the supercell's size, mostly in oxides and Ge. In r²SCAN a larger supercell changed 13 of 77 migration volumes by over 10% and 0.5 Å³, with a median of 19% among those. Ten of them were among the 32 in oxides, and two among the five in Ge.", "definitions": "Strain and stress are positive in tension. The conventional cell's a lies along x and its b in the plane of x and y, and tensors are listed as xx, yy, zz, yz, xz and xy. The elastic dipole is minus the formation energy's slope in the strain, with the atoms' chemical potentials fixed. The relaxation volume is that energy's slope in the pressure, where 1 Å³ is 6.24 meV/GPa. It's the crystal's change of volume at a fixed number of sites. An atom's listed neighbours are only its nearest, and may leave out bonds that are over about a tenth longer. The barrier is the saddle's energy over the lowest form's, which needn't lie beside it, and leaves out the defect's formation. The migration dipole is the saddle's less the mean over the lowest form's orientations, and a positive migration volume means that pressure raises the barrier. Under biaxial strain the crystal is a film on the named plane with a free face, and under uniaxial stress a bar along the named direction with free sides, both by linear elasticity. Slopes are for the printed orientation under each equivalent plane or direction. The series takes at each sign the one that lowers the energy most, as if the defect could turn, and does so for the form and the saddle separately, so it gives the easiest copy of this hop, which needn't be enough for long-range travel. The barrier's slopes hold only while a strain splits the lowest form's orientations by less than kT.", "notes": ["By the search, a change of spin on the way could lower the barrier.", "This charge needn't be the stable one at a given Fermi level.", "In r²SCAN the search for lower electronic states lowered the saddle by 1.35 eV, and the values are for that lower state."], "host_crystal": {"space_group": "F-43m", "a_b_c_Å": {"r²SCAN": [4.784, 4.784, 4.784], "HSE06": [4.771, 4.771, 4.771], "PBEsol": [4.768, 4.768, 4.768]}, "volume_per_atom_Å3": {"r²SCAN": 13.69, "HSE06": 13.58, "PBEsol": 13.55}, "bulk_modulus_GPa": {"r²SCAN": 141, "HSE06": 146, "PBEsol": 140}, "elastic_constants_in_r²SCAN_GPa": {"C11": 289, "C12": 66, "C44": 157}, "band_gap_eV": {"r²SCAN": 1.38, "HSE06": 1.82, "PBEsol": 1.08}, "gap_under_pressure_meV_per_GPa": {"r²SCAN": -7.1, "HSE06": -6.7, "PBEsol": -7.1}}, "lowest_form": {"charge": 0, "net_spin_μB": 0, "structure_in_r²SCAN": {"point_group_within_0.04_Å": "-43m", "in_words": "One Cr lies between the sites, with 4 B at 2.10 Å and 6 As at 2.49 Å.", "nearest_atoms_Å": ["Cr 0.00 0.00 0.00", "B 1.21 1.21 1.21", "B 1.21 -1.21 -1.21", "B -1.21 1.21 -1.21", "B -1.21 -1.21 1.21", "As 0.00 0.00 2.49", "As 0.00 0.00 -2.49", "As 0.00 -2.49 0.00", "As 2.49 0.00 0.00", "As -2.49 0.00 0.00", "As 0.00 2.49 0.00"]}, "Bader_charges_and_volumes_in_r²SCAN": "Cr +0.65 e and 9.8 Å³; the perfect host's As -0.22 e and 18.7 Å³; the perfect host's B +0.22 e and 8.7 Å³", "elastic_dipole_eV": {"r²SCAN": [8.3, 8.3, 8.3, 0.0, 0.0, 0.0], "HSE06": [8.4, 8.4, 8.4, 0.0, 0.0, 0.0], "PBEsol": [7.5, 7.5, 7.5, 0.0, 0.0, 0.0]}, "relaxation_volume_Å3": {"r²SCAN": 9.5, "HSE06": 9.2, "PBEsol": 8.6}}, "saddle": {"charge": 0, "net_spin_μB": 4, "structure_in_r²SCAN": {"point_group_within_0.04_Å": "1", "in_words": "One Cr lies between the sites, with 1 B at 2.06 Å, 3 As at 2.21 to 2.31 Å, 2 B at 2.24 Å and 1 As at 2.75 Å. The host's other largest moves are As by 0.44 Å and As by 0.35 Å. The largest moments, in μB, are 2.97 on Cr and 0.14 on As.", "nearest_atoms_Å": ["Cr 0.00 0.00 0.00", "B 0.15 1.97 0.58", "As 1.84 0.56 -1.09", "B 0.38 -0.61 -2.12", "B -2.13 -0.53 0.44", "As -1.05 0.76 1.86", "As -0.92 -1.92 -0.89", "As 1.49 -1.72 1.55"]}, "Bader_charges_and_volumes_in_r²SCAN": "Cr +0.71 e and 10.0 Å³", "elastic_dipole_eV": {"r²SCAN": [16.9, 15.3, 16.9, 6.2, -8.7, -1.9], "HSE06": [17.0, 15.0, 17.4, 6.4, -9.2, -2.1], "PBEsol": [15.8, 14.8, 15.1, 5.8, -7.4, -0.8]}, "relaxation_volume_Å3": {"r²SCAN": 18.7, "HSE06": 18.1, "PBEsol": 17.4}}, "hop": {"largest_moves_between_its_ends": "Cr by (1.2, -1.2, 1.2) Å", "barrier_eV": {"r²SCAN": 1.83, "HSE06": 1.54, "PBEsol": 2.37}, "migration_dipole_eV": {"r²SCAN": [8.6, 7.0, 8.6, 6.2, -8.7, -1.9], "HSE06": [8.6, 6.6, 9.1, 6.4, -9.2, -2.1], "PBEsol": [8.3, 7.3, 7.6, 5.8, -7.4, -0.8]}, "migration_volume_Å3": {"r²SCAN": 9.2, "HSE06": 8.9, "PBEsol": 8.9}, "slopes_of_the_barrier": {"meV_per_%_of_biaxial_strain": {"(0 0 1), (1 0 0)": {"r²SCAN": -116, "HSE06": -113, "PBEsol": -112}, "(0 1 0)": {"r²SCAN": -140, "HSE06": -145, "PBEsol": -122}}, "meV_per_%_of_strain_under_uniaxial_stress": {"[1 1 0]": {"r²SCAN": -38, "HSE06": -32, "PBEsol": -49}, "[1 -1 0]": {"r²SCAN": -76, "HSE06": -76, "PBEsol": -66}, "[1 0 -1]": {"r²SCAN": -157, "HSE06": -165, "PBEsol": -135}, "[0 1 1]": {"r²SCAN": -120, "HSE06": -122, "PBEsol": -112}, "[0 1 -1]": {"r²SCAN": 7, "HSE06": 9, "PBEsol": 7}, "[1 0 1]": {"r²SCAN": 20, "HSE06": 23, "PBEsol": 16}}}, "classical_rates_with_an_assumed_prefactor_of_1e13_per_s": {"at_400_°C": {"log10_of_hops_per_s": {"r²SCAN": -0.7, "HSE06": 1.4, "PBEsol": -4.7}, "factor_at_1_GPa_of_pressure": {"r²SCAN": 0.37, "HSE06": 0.38, "PBEsol": 0.39}, "range_of_the_methods_in_decades": 6.2}}}, "agreement_of_the_methods": "Each of the defect's volumes and slopes has 3 methods. Of the 11 that aren't close to zero, they agree on every sign, and their range is a median 14% of the largest size.", "series_in_r²SCAN": {"hydrostatic_pressure": {"volume_change_%": [-1.5, 0.0, 1.5], "pressure_GPa": [2.18, 0.0, -2.04], "lowest_form": {"change_in_formation_energy_meV": [128, 0, -122], "mean_distance_from_Cr_to_its_4_nearest_B_Å": [2.089, 2.097, 2.104]}, "saddle": {"change_in_formation_energy_meV": [250, 0, -241], "mean_distance_from_Cr_to_its_3_nearest_B_Å": [2.163, 2.18, 2.198]}, "barrier_eV": [1.949, 1.826, 1.707]}, "biaxial_strain_on_(0 0 1)_unless_another_is_named": {"strain_%": [-2.0, -1.0, 0.0, 1.0, 2.0], "stress_GPa": [-7.02, -3.38, 0.0, 3.12, 6.01], "volume_change_per_unit_strain": 1.54, "lowest_form": {"change_in_formation_energy_meV": [276, 133, 0, -124, -239], "mean_distance_from_Cr_to_its_4_nearest_B_Å": [2.081, 2.089, 2.097, 2.104, 2.112]}, "saddle": {"plane": ["(1 0 0)", "(1 0 0)", null, "(0 1 0)", "(0 1 0)"], "change_in_formation_energy_meV": [487, 244, 0, -268, -534], "mean_distance_from_Cr_to_its_3_nearest_B_Å": [2.148, 2.161, 2.18, 2.199, 2.219]}, "barrier_eV": [2.037, 1.937, 1.826, 1.683, 1.532]}, "uniaxial_stress_along_[1 1 0]_unless_another_is_named": {"strain_%": [-1.0, 0.0, 1.0], "stress_GPa": [-3.29, 0.0, 3.1], "volume_change_per_unit_strain": 0.76, "lowest_form": {"change_in_formation_energy_meV": [60, 0, -66], "mean_distance_from_Cr_to_its_4_nearest_B_Å": [2.093, 2.097, 2.101]}, "saddle": {"direction": ["[1 0 1]", null, "[1 0 -1]"], "change_in_formation_energy_meV": [40, 0, -220], "mean_distance_from_Cr_to_its_3_nearest_B_Å": [2.175, 2.18, 2.194]}, "barrier_eV": [1.806, 1.826, 1.673]}}, "run_times": ["r²SCAN relaxation and search for lower states of the perfect supercell, in the DFT code (256 atoms): 246 s on 32 vCPUs (AMD EPYC).", "r²SCAN relaxation and search for lower states, in the DFT code (257 atoms): 1,633 s on 32 vCPUs (Intel Xeon 6975P-C).", "r²SCAN relaxations and searches for lower states under strain of the perfect supercell, in the DFT code, 7 runs (256 atoms): 313 to 850 s each on 32 vCPUs (AMD EPYC, Intel Xeon).", "r²SCAN relaxations and searches for lower states under strain, in the DFT code (257 atoms): 11,490 s on 32 vCPUs (Intel Xeon 6975P-C).", "r²SCAN saddle search and search for lower states, in the DFT code (257 atoms): 7,293 s on 32 vCPUs (Intel Xeon 6975P-C).", "r²SCAN saddle searches and searches for lower states under strain, in the DFT code (257 atoms): 5,725 s on 32 vCPUs (Intel Xeon 6975P-C).", "HSE06 relaxation and search for lower states of the perfect supercell, in the DFT code (256 atoms): 41 s on one H200.", "HSE06 relaxation and search for lower states, in the DFT code (257 atoms): 268 s on one H100.", "HSE06 saddle search and search for lower states, in the DFT code (257 atoms): 89 s on one H100.", "PBEsol relaxation and search for lower states of the perfect supercell, in the DFT code (256 atoms): 328 s on 16 vCPUs (AMD EPYC 9755).", "PBEsol relaxation and search for lower states, in the DFT code (257 atoms): 343 s on 16 vCPUs (Intel Xeon Platinum 8488C).", "PBEsol saddle search and search for lower states, in the DFT code (257 atoms): 4,012 s on 16 vCPUs (Intel Xeon 6975P-C)."]}